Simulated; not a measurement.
{"formula": "RbCl", "space_group": "Fm-3m", "property": "sound speeds, the Debye temperature, and rough estimates of the thermal conductivity", "method": {"name": "Christoffel's equation for sound, starting from the crystal as relaxed in r²SCAN", "program": "dft", "run_in": "r²SCAN", "by_quantity": ["Debye temperature, longitudinal speed of sound, transverse speed of sound: r²SCAN, from the elastic constants"], "in_general": "The elastic constants, from strained cells in the ground state's own method, give the speeds and the Debye temperature. Cahill's model gives the conductivity of a glass, and Slack's formula a rough one for the crystal, with no scattering calculated and the anharmonicity guessed from Poisson's ratio. In our test on 51 measured crystals, with r²SCAN's elastic constants, Slack's was typically off by a factor of 2.6, either way. The ground state's own program gives the stresses. Our own scripts fit the elastic constants to them, and apply the published formulas."}, "structure": {"cell": {"a": 6.615}, "sites": [["Rb", "4a", 0, 0, 0], ["Cl", "4b", 0.5, 0.5, 0.5]], "relaxed_in": "r²SCAN", "starting_structure": "a measured one from the Crystallography Open Database"}, "values": {"longitudinal_sound_speed_of_a_polycrystal_in_km/s": 3.17, "shear_sound_speed_of_a_polycrystal_in_km/s": 1.73, "Debye_mean_of_the_sound_speeds_in_km/s": 1.85, "highest_sound_speed_in_any_direction_in_km/s": 3.81, "lowest_sound_speed_in_any_direction_in_km/s": 1.31, "acoustic_impedance_of_a_polycrystal_in_MRayl": 8.8, "Debye_temperature_from_the_elastic_constants_in_K": 166, "least_lattice_thermal_conductivity_at_300_K_by_Cahill's_model_in_W/(m_K)": 0.33, "lattice_thermal_conductivity_at_300_K_by_Slack's_formula_in_W/(m_K)": 2.1}, "notes_on_the_results": {"notes": ["Sound, from the elastic constants by the DFT code's r²SCAN: in a polycrystal 3.17 km/s lengthwise and 1.73 in shear, from a bulk modulus of 16.7 GPa, a shear modulus of 8.3 GPa and a density of 2.77 g/cm³. Its acoustic impedance is 8.8 MRayl.", "The three waves' speeds in km/s are 3.81, 1.31 and 1.31 along a. Over all directions they range from 1.31 to 3.81.", "Debye temperature: 166 K, from a mean speed of 1.85 km/s, which is over the single crystal's directions and weights the slowest waves most.", "Cahill's model gives 0.33 W/(m K) at 300 K for the conductivity that its lattice would have as a glass, which is roughly the least that it could have.", "Slack's formula gives 2.1 W/(m K) at 300 K, for 2 atoms in the primitive cell and a Grüneisen parameter of 1.69, which is only guessed from Poisson's ratio, 0.29. No scattering of phonons was calculated."]}, "run_times": {"this_calculation": ["r²SCAN relaxation in a fixed cell for the elastic constants, 2 runs (2 atoms, 6×6×6 k-mesh, 1 step): 3 s each on 4 vCPUs (Intel Xeon)."]}}